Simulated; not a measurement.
{"formula": "K2AtF", "space_group": "P4/nmm", "property": "refractive index and optical absorption", "method": {"name": "r²SCAN with spin–orbit coupling, by independent particles, with the shift that would give HSE06's gap without the coupling, and without excitons, local fields or phonons", "program": "dft", "known_error": "In our tests it missed 15 measured gaps of compounds of Tl, Pb or Bi by 0.4 eV on average, mostly too low, and eight refractive indices were 4% too high."}, "notes": ["Each transition is smeared by 0.1 eV, which limits how well an onset is placed.", "The onsets rest on HSE06's gap, which is too narrow in such halides, and leave out excitons, which lower a real edge and so take back part of that error. In our tests on five, that gap lay from 1.5 eV under the measured edge of absorption to 0.3 above it.", "The remaining notes are on the crystal's structure and ground state.", "Nearly all the compounds of At from which the hull is built are copies of like elements' compounds, so a missing competing phase is likelier than usual.", "Spin–orbit coupling, left out unless a result names it, is strong in At. In our r²SCAN tests it raised four astatides' formation energies by 0.2 eV per At atom, lowered KAtF₄'s by as much, and narrowed the astatides' gaps by up to 0.9 eV.", "The gap in r²SCAN+rVV10 is typically 20 to 30% too narrow, by our tests.", "With spin–orbit coupling a gap in r²SCAN+rVV10 is usually too narrow, so it needn't be nearer the real one than the gap without."], "values": {"refractive_index_at_long_wavelengths": 1.73, "electronic_permittivity": 3.0, "refractive_index_at_589_nm": 1.78, "refractive_index_at_589_nm_by_polarisation": {"across c": 1.79, "along c": 1.76}, "birefringence_at_long_wavelengths": 0.027, "birefringence_at_589_nm": 0.034, "abbe_number": 20, "onset_of_direct_absorption_at_1_per_μm_eV": 3.75, "onset_above_band_gap_eV": 0.06, "onset_of_direct_absorption_at_10_per_μm_eV": 4.8, "direct_absorption_at_589_nm_per_μm": 0, "efficiency_of_an_ideal_solar_cell_0.5_μm_thick_by_direct_absorption_percent": 0.4}, "structure": {"origin_choice": 2, "cell": {"a": 5.025, "c": 9.941}, "sites": [["K", "2a", 0.75, 0.25, 0], ["K", "2c", 0.25, 0.25, 0.3299], ["At", "2c", 0.25, 0.25, 0.6948], ["F", "2c", 0.25, 0.25, 0.0786]], "relaxed_in": "r²SCAN+rVV10", "starting_structure": "a guess, made by putting other elements into another crystal's structure, with its cell estimated from like compounds, by learned potentials and a fit to DFT's volumes"}, "ground_state": {"method": "r²SCAN+rVV10", "program": "dft", "energy_above_hull_meV_per_atom": 2, "magnetic_order": "none"}, "notes_on_the_results": {"notes": ["Every transition is moved up by 0.34 eV, which without the coupling would make the least direct gap 4.53 eV, as in HSE06. The coupling narrows r²SCAN's least direct gap by 0.81 eV, to 3.37 eV, which the shift makes 3.71 eV. It narrows r²SCAN's band gap by 0.82 eV, and the same change turns the 4.51 eV in HSE06 into 3.69 eV.", "Some polarisation reaches 1 per μm at 3.73 eV, and at 3.82 eV all of them do, a spread of 0.09 eV. By axis, it is first reached at 3.73 eV across c and 3.82 eV along c.", "Up to 11 eV, the mean ε₂, smoothed by 0.1 eV, has peaks of 4.7 at 5.9 eV, 3.2 at 7.0 eV and 3.5 at 8.8 eV.", "Without the coupling, by the same functional and shift, absorption would reach 1 per μm at 4.53 eV, which is 0.02 eV above its band gap of 4.51 eV; the index at 589 nm would be 1.75; the Abbe number would be 25.2; a film's efficiency would be 0.0%."]}, "run_times": {"this_property": ["r²SCAN single point, 2 runs (8 atoms): 4 s (75 k-points) and 8 s (144 k-points) on 4 vCPUs (AMD EPYC).", "r²SCAN single point with band energies, 2 runs (8 atoms, 75 k-points): 6 s (bands at 13 k-points) and 8 s (bands at 43 k-points) on 4 vCPUs (AMD EPYC).", "HSE06 single point with band energies (8 atoms, 18 k-points, bands at 4 k-points): 7 s on 16 vCPUs (AMD EPYC).", "r²SCAN+SOC single point with band energies (8 atoms, 75 k-points, with a search for the band edges over many further k-points): 63 s on 16 vCPUs (Intel Xeon).", "r²SCAN+SOC single point with independent-particle optics (8 atoms, 108 k-points, 6,912-point k-mesh for the optics, 90 empty bands): 10 min on 32 vCPUs (AMD EPYC).", "r²SCAN single point with independent-particle optics (8 atoms, 108 k-points, 6,912-point k-mesh for the optics, 45 empty bands): 4.5 min on 16 vCPUs (Intel Xeon).", "r²SCAN single point with independent-particle optics (8 atoms, 64 k-points, 45 empty bands, k·p interpolation between the k-points): 61 s on 4 vCPUs (AMD EPYC).", "Together these used 7.1 vCPU-hours."]}}